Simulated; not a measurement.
{"formula": "FrLiPo", "space_group": "P4/nmm", "property": "spin–orbit splittings at the band edges", "method": {"name": "r²SCAN with spin–orbit coupling", "program": "dft", "known_error": "In our tests on 11 semiconductors with no atom heavier than tellurium, r²SCAN's split-off energies were typically 5% under the measured ones (in Carrier and Wei, arXiv:cond-mat/0403409), while its gaps are usually too narrow, and its spin splittings have had only one test against measurement (Sakano et al., arXiv:1205.3005)."}, "notes": ["The bands, and so the gap, were made self-consistent with spin–orbit coupling, with no atom moved.", "The crystal has an inversion, which with time reversal keeps every level twofold, so no band's spins are split.", "The remaining notes are on the crystal's structure and ground state.", "Nearly all the compounds of Fr and Po from which the hull is built are copies of like elements' compounds, so a missing competing phase is likelier than usual.", "Without spin–orbit coupling, the gap in r²SCAN+rVV10 of a compound of Pb, Bi or Po can be far wider than the real one, as it is in PbTe and Bi₂Te₃.", "With spin–orbit coupling a gap in r²SCAN+rVV10 is usually too narrow, so it needn't be nearer the real one than the gap without."], "values": {"r²SCAN_gap_without_the_coupling_eV": 1.77, "r²SCAN_gap_with_the_coupling_eV": 1.06, "valence_top_at": "Z", "conduction_bottom_at": "Γ", "valence_spin_splitting_meV": 0, "valence_spin_splitting_coefficient_α_eV_Å": 0, "conduction_spin_splitting_meV": 0, "conduction_spin_splitting_coefficient_α_eV_Å": 0}, "structure": {"origin_choice": 2, "cell": {"a": 5.168, "c": 8.56}, "sites": [["Fr", "2c", 0.25, 0.25, 0.3452], ["Li", "2a", 0.75, 0.25, 0], ["Po", "2c", 0.25, 0.25, 0.827]], "relaxed_in": "r²SCAN+rVV10", "starting_structure": "a guess, made by putting other elements into another crystal's structure, with its cell estimated from like compounds, by learned potentials and a fit to DFT's volumes"}, "ground_state": {"method": "r²SCAN+rVV10", "program": "dft", "energy_above_hull_meV_per_atom": 0, "magnetic_order": "none"}, "notes_on_the_results": {"notes": ["Without the coupling, neither edge is a threefold level that lies clear of the other bands, so no split-off energy is given."]}, "run_times": {"this_property": ["r²SCAN single point, 2 runs (6 atoms): 7 s (75 k-points) and 7 s (150 k-points) on 4 vCPUs.", "r²SCAN single point with band energies, 2 runs (6 atoms, 75 k-points): 6 s (bands at 12 k-points) and 10 s (bands at 46 k-points) on 4 vCPUs (AMD EPYC).", "r²SCAN+SOC single point with band energies (6 atoms, 75 k-points, with a search for the band edges over many further k-points): 78 s on 16 vCPUs (Intel Xeon).", "Together these used 23 vCPU-minutes."]}}